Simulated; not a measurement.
{"formula": "Ga8As7P", "space_group": "F-43m", "property": "vacancy", "of": {"defect": "P vacancy", "charge": 0}, "method": {"name": "r²SCAN supercell, relaxed in a fixed cell", "program": "dft", "known_error": "In 25 pure metals the vacancy's energy was 0.3 eV from the measured one on average and up to 1.1 eV off, and five vacancies other than O's in compounds with a gap were 0.2 to 1.1 eV too low; no alloy or metallic compound was checked, and of magnetic compounds only two oxides, whose O vacancies were 0.3 and 0.9 eV too high."}, "notes": ["It is in a supercell of 64 atoms that repeats every 11.3 Å.", "In the compound the chemical potential of P is at most its element's, and wherever it is lower, the vacancy costs less by as much.", "Only the neutral defect was calculated, though in a crystal with a gap a charged one may cost less.", "The remaining notes are on the crystal's structure and ground state.", "The gap in r²SCAN is typically 20 to 30% too narrow, by our tests."], "values": {"formation_energy_with_its_atom_put_in_its_element_eV": 4.08, "the_same_with_no_atom_moved_eV": 4.21, "element_as": "black P (space group Cmce; measured enthalpies usually start from red P or else from white P, which lies higher)", "change_of_net_moment_muB": 0.9}, "structure": {"cell": {"a": 11.278}, "sites": [["Ga", "16e", 0.1251, 0.1251, 0.1251], ["Ga", "16e", 0.6227, 0.6227, 0.6227], ["As", "4a", 0, 0, 0], ["As", "24g", -0.0001, 0.25, 0.25], ["P", "4b", 0.5, 0.5, 0.5]], "relaxed_in": "r²SCAN", "starting_structure": "an ordered model of a disordered alloy, made by putting other elements into a structure from the Materials Project or the Crystallography Open Database and relaxing it with the learned potential PET-OMat"}, "ground_state": {"method": "r²SCAN", "program": "dft", "energy_above_hull_meV_per_atom": 3, "magnetic_order": "none"}, "notes_on_the_results": {"notes": ["Relaxing moves the nearest atoms: 4 Ga by 0.18 Å inwards on average.", "The crystal's gap in r²SCAN is 1.10 eV, and the vacancy leaves 1.0 electrons in it, about 0.5 eV above the valence band (from 0.5 to 1.3 eV in this cell), and 3.0 empty states in it, about 0.9 eV above the valence band (from 0.5 to 1.3 eV in this cell).", "The final run's finer k-points raised the vacancy's energy by 0.27 eV, which is included. A learned potential (PET-OMat) gave DFT its first guess. It also pushed the atoms around this vacancy to look for other minima, and the lowest that it reached in that way led DFT to the same energy as another starting structure."]}, "run_times": {"this_property": ["The learned potential PET-OMat, relaxations of a supercell with a vacancy (63 atoms, 1 defect position): 26 s on 16 vCPUs (Intel Xeon).", "r²SCAN relaxation in a fixed cell, 5 runs (4 k-points): from 17 s (64 atoms, 4 steps) to 65 s (63 atoms, 9 steps) on 16 vCPUs (AMD EPYC), summing to 2.8 min.", "r²SCAN single point, 4 runs (63 atoms, spin-polarised): from 33 s (4 k-points) to 78 s (3×3×3 k-mesh) on 16 vCPUs (AMD EPYC), summing to 3.0 min.", "r²SCAN single point, 5 runs: from 7 s (16 atoms, 16 k-points) to 1.7 min (63 atoms, 4 k-points, spin-polarised) on 4 vCPUs (AMD EPYC), summing to 5.3 min.", "Together these used 2.0 vCPU-hours.", "Its runs, timed or not, include those on the perfect crystal, but not any shared ones behind its element's energy."]}}